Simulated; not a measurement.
{"title": "A matched pair for the selective deposition of HfO₂: Hf(NMe₂)₄, with BuSH as the inhibitor, on W(110) and on ZrO₂", "precursor": "Hf(NMe₂)₄ [tetrakis(dimethylamido)hafnium]", "inhibitor": "BuSH [butanethiol]", "co-reactant": "H₂O [water]", "series": ["Selective deposition: Hf(NMe₂)₄ [tetrakis(dimethylamido)hafnium], after each inhibitor, on two surfaces. The first is bare W(110), and the second is hydroxylated monoclinic ZrO₂(-111), with 4.5 bridging OH per nm²", "Selective deposition: Hf(NMe₂)₄ [tetrakis(dimethylamido)hafnium], after BuSH [butanethiol], on two surfaces. The first is bare W(110), and the second is each member in turn"], "method": "Plane-wave PAW DFT, on periodic slabs. Learned potentials quenched any glass and proposed the poses and paths, and r²SCAN+rVV10 refined the lowest, so it gives the structures, bond lengths and charges. The other functionals' energies are single points on those structures, with hybrids only where the slab has a gap. A lower pose or path may exist, and only a few sorts of first reaction were searched. On a layer those were up to three sorts at what is left of the surface, and one attack on the inhibitor.", "known_errors": "Such calculations failed our test of whether they predict a measured selectivity. A kinetic rule, which we fixed beforehand, turned their energies into a call of growth on one surface, on the other, or with no selectivity. It was right for 22 of 50 published cases (44%), where always saying “no selectivity” is right for 25. Of the 25 selective cases it got 6 and had 3 backwards, and it called 9 of the other 25 selective. Where all the functionals agreed it was right for 19 of 38. On 24 further cases it got 11, as does that same guess. This tests the slabs, the energies and that rule together, and says nothing of any one energy's accuracy. The simpler comparisons of rates that are given here weren't tested themselves, and neither they nor the methods' agreement should be read as a forecast of whether or where a film grows. Each surface is one small, ideal patch, which is taken to stay as it is. A rate is that of the most reactive site that was found, however scarce, so a face with few such sites can seem as reactive as one with many. Steps, grain boundaries, dirt, later reactions, the precursor's decomposition in the gas and the growth of nuclei are left out, so a ratio of first steps' rates isn't a film's selectivity. This method's transition states missed our check against measurements: r²SCAN+rVV10 put 18 of 19, mostly of small molecules on silicon and metals, lower against the gas than experiments do, and was off by 0.38 eV on average (76% of their mean size, or 3.7 decades in a rate at 250 °C), and rev-vdW-DF2 by 0.30 eV (59%). A second check judged r²SCAN+rVV10's mean errors by pass marks that we fixed beforehand. Its measurements are mostly of small molecules, and its desorptions mostly of weakly bound ones, near 200 K. The 55 free-energy barriers to desorption from metals were 22% off, mostly too high, which passes, but is no better than guessing one value for all (rev-vdW-DF2 was 30% off, mostly too low, and misses). Without Au and Ag r²SCAN+rVV10's error is 32%, which would miss. The 31 on bare oxides and graphite were 18% off, which passes (rev-vdW-DF2 was 29% off, and misses). The 20 prefactors of desorption were 1.5 decades off, mostly too high, which only just passes, but is no better than guessing one value for all. The 16 free-energy barriers to a first reaction on metals were 26% off, mostly too low, which misses (rev-vdW-DF2 was 26% off, mostly too low, and misses). The 14 free-energy barriers to a layer's decomposition on metals were 51% off, mostly too high, which misses, and is no better than guessing one value for all (rev-vdW-DF2 was 50% off, and misses). The worst was four times too high, in a perfect layer that left its fragments no free site, and 3 more layers gave no value. The 10 chances that a precursor reacts at a collision were 4.2 decades off, too high in 8, which misses, and is no better than guessing one value for all (rev-vdW-DF2 was 4.0 decades off, too high in 8, and misses). About half of those references are our estimates from the dose that saturates a face, whereas the calculation is for its best site. The 12 chances that H₂ or CH₄ reacts at a collision with a metal were 1.6 decades off, too high in 12, which passes (rev-vdW-DF2 was 1.0 decades off, too high in 10, and passes). The 43 full layers' densities were 27% off, which misses. On metals the outcome was right for 42 of 43 molecules that react on heating, and 18 of 27 that leave whole, which misses. Another 5 of its slowest cases hadn't ended. No rate was checked for a precursor of Mo, Ru or Hf, on a native oxide, or for any precursor on a layer.", "definitions": "Energies are electronic ones, in eV, with no zero-point term. A binding energy, a top and a reaction energy count from the surface and the molecule apart, and are negative where they lie lower. A reaction's top is its highest saddle, or what stands in for one, and its products may lie higher still. Its barrier is that top above the whole molecule's bound state, as it's given. No barrier was searched between that state and the gas or a path's start, so the desorption barrier is taken as the binding's size. A reaction's values are those of the site where its path was followed, and its product may lie lower at another. A table of the fastest reaction's rates takes each method's own fastest at each temperature. But on a layer each reaction's way in from the gas was followed too, and gives the top where it's the harder step. A layer's loss counts from the intact layer, with any co-reactant apart. It's that of one of the better-held molecules, so a weaker one may go sooner, and the last ones later. A method that has no value for it is given r²SCAN+rVV10's in the fates. Those and the uptakes are a freshly dosed layer's, before any co-reactant. A star marks what is bound to the surface, and ·H a molecule or ligand that has taken up a hydrogen.", "rates": {"about": "Rates are by transition-state theory, from each named method's energies on r²SCAN+rVV10's structures, with a value for each temperature. The spread is the range of the methods' logarithms. rev-vdW-DF2 and optB88-vdW are close kin, so their agreement shows little. Gases are ideal, with their translation, rigid rotation, symmetry number and spin. Calculated vibrations are r²SCAN+rVV10's harmonic ones, of the whole molecule and of the surface's light atoms that it engages. A small imaginary one counts as real, and any under 50 cm⁻¹ is raised to that. Estimated vibrations come from a rule of ours, which turns a gas's rigid motions into soft vibrations and is fitted to calculated ones, so their prefactors are only typical ones. On 919 calculated states, most of them outside that fit, it misses the free energy's thermal part by 12% on average (about 13-fold in a rate at 280 °C), and by far more with bulky ligands, so it's shifted to match a like calculated state where there is one. For a bulky precursor that is bonded or reacting on an insulator's layer, that shift instead comes from fits of ours to how tightly its structure is held, made on about 4,000 calculated states. With each face left out in turn, they miss those states' thermal part by 5% on average (about threefold in a rate at 250 °C). They're less sure in the most crowded states, and at a top that is no saddle. On a conductor's layer the same fits are used, and are less sure, since they were made on insulators. They're corrected there by half of their mean miss on the clean face, for that precursor or else for others. Every site is taken to cover 0.2 nm², to match the calculated one, to ignore its neighbours and to trap each molecule that strikes it while it's empty. Desorption follows from that by detailed balance. “At once” marks a constant over kT/h, about 10¹³ s⁻¹, where this theory fails and no spread is given. A reaction's rate is how fast an unreacted site is converted for good, if that were its only reaction. A product can fall back until its by-product leaves, or until a further step uses it up, which is assumed to take a second. Only the time that a site spends unreacted is counted, so a rate can exceed that step's. A reaction with no barrier, whose product lies below the bound molecule, is taken straight from the gas, with no wait as that molecule, so its rate is an upper limit. A layer's group that leaves as a molecule counts as lost only once it's in the gas. An H atom that splits off an arriving molecule on a metal is assumed not to return. The rate includes the wait for a molecule, so it can't exceed the collisions, and methods that all reach that limit may still differ on the barrier. Tunnelling, other conformers and a weakly bound molecule's free gliding are left out, so the spread isn't the whole error. These are single steps on an ideal face, and not rates of growth.", "celsius": [150, 250, 350], "pressures_Pa": {"precursor": 10, "inhibitor": 100, "co-reactant": 100}}, "surfaces": {"W(110)": {"is": "bare W(110)", "work_function_eV": {"r²SCAN+rVV10": 4.99}}, "ZrO₂": {"is": "hydroxylated monoclinic ZrO₂(-111), with 4.5 bridging OH per nm²", "note": "Every OH bridges two Zr, whereas half of those on the like face of HfO₂ are terminal, so the two differ in their sites as well as their cation.", "slab's_band_edges_from_the_vacuum_eV": {"r²SCAN+rVV10": {"highest_filled": -6.52, "lowest_empty": -2.09}, "HSE06-D3(BJ)": {"highest_filled": -7.22, "lowest_empty": -1.67}}}}, "precursor_on_the_clean_surfaces": {"W(110)": {"cell": "1.13 nm², 64 atoms before the gas, 3×3 k-points and 510 eV", "whole_molecule": {"held_by": "3 bonds between its Hf and the face's W and 3 bonds between its N and the face's W", "shortest_distances_Å": {"its Hf to the face's W": 2.97, "its N to the face's W": 2.3}, "its_most_stretched_bond": "Hf–N, by 7%", "bader_charge_of_the_bound_molecule_e": -0.37, "binding_energy_eV": {"r²SCAN+rVV10": -4.02, "rev-vdW-DF2": -3.41, "optB88-vdW": -3.36, "spread": "0.66 eV (16%)"}, "vibrations": "calculated", "desorption": {"log10_prefactor_per_second_at_250_C": 23.8, "log10_rate_constant_per_second": {"r²SCAN+rVV10": [-23.7, -14.6, -8.5], "rev-vdW-DF2": [-16.6, -8.8, -3.6], "optB88-vdW": [-15.9, -8.3, -3.2], "spread": [7.8, 6.3, 5.3]}}}, "fastest_reaction_by_r²SCAN+rVV10_at_250_C": {"equation": "Hf(NMe₂)₄ → C₈H₂₃HfN₄* + H*, by C–H scission", "sort": "scission of one of its C–H bonds", "lengths_at_its_top_Å": {"C–H, parting": 1.48}, "bader_charge_of_the_gas's_atoms_at_its_end_e": -1.24, "vibrations": "calculated", "log10_prefactor_per_second_at_250_C": 13.2}, "other_reactions": [{"equation": "Hf(NMe₂)₄ → Hf(NMe₂)₃* + NMe₂*", "doubts": ["Some of these results are doubtful; see the notes after them."], "notes_on_the_results": {"doubts": ["At 250 °C its product mostly falls back.", "One of its bonds parts where no saddle was located, so its saddle is that of another stage."]}}]}, "ZrO₂": {"cell": "1.33 nm², 126 atoms before the gas, 1×1 k-points and 540 eV", "doubts": ["Some of these results are doubtful; see the notes after them."], "whole_molecule": {"held_by": "2 bonds between its Hf and the face's O, 2 bonds between its N and the face's Zr and 1 hydrogen bond between its N and the face's H", "shortest_distances_Å": {"its Hf to the face's O": 2.16, "its N to the face's Zr": 2.42, "its N to the face's H": 1.93}, "its_most_stretched_bond": "Hf–N, by 14%", "bader_charge_of_the_bound_molecule_e": 0.07, "binding_energy_eV": {"r²SCAN+rVV10": -2.99, "rev-vdW-DF2": -2.35, "optB88-vdW": -2.74, "HSE06-D3(BJ)": -3.18, "ωB97M-V": -3.26, "spread": "0.91 eV (30%)"}, "vibrations": "calculated", "desorption": {"log10_prefactor_per_second_at_250_C": 25.3, "log10_rate_constant_per_second": {"r²SCAN+rVV10": [-8.6, -2.1, 2.3], "rev-vdW-DF2": [-1.0, 4.0, 7.4], "optB88-vdW": [-5.6, 0.3, 4.3], "HSE06-D3(BJ)": [-10.9, -3.9, 0.7], "ωB97M-V": [-11.8, -4.7, 0.1], "spread": [10.8, 8.7, 7.3]}}}, "fastest_reaction_by_r²SCAN+rVV10_at_250_C": {"equation": "O–H* + Hf(NMe₂)₄ → O–Hf(NMe₂)₃* + HNMe₂", "doubts": ["Its top is the highest structure on the lowest way through all that DFT's search calculated, and may be no true saddle.", "Some of these results are doubtful; see the notes after them."], "sort": "exchange of its NMe₂ with the face's O–H", "lengths_at_its_top_Å": {"O–H, parting": 1.19, "H–N, forming": 1.36, "Hf–O, forming": 2.13}, "reaction_energy_with_the_by_product_in_the_gas_eV": {"r²SCAN+rVV10": -3.19, "rev-vdW-DF2": -2.72, "optB88-vdW": -2.97, "HSE06-D3(BJ)": -3.5, "ωB97M-V": -3.37, "spread": "0.78 eV (24%)"}, "desorption_barrier_of_the_by_product_eV": {"r²SCAN+rVV10": 0.72, "rev-vdW-DF2": 0.64, "optB88-vdW": 0.77, "HSE06-D3(BJ)": 0.72, "ωB97M-V": 0.7, "spread": "0.13 eV (18%)"}, "vibrations": "calculated", "log10_prefactor_per_second_at_250_C": 12.8, "notes_on_the_results": {"doubts": ["An approximate top stands in for its transition state, so its rate is rough."]}}, "other_reactions": [{"equation": "Hf(NMe₂)₄ → Hf(NMe₂)₃* + NMe₂*", "notes_on_the_results": {"doubts": ["At 250 °C its product mostly falls back."]}}], "notes_on_the_results": {"doubts": ["The face has rearranged under the bound molecule, in that 1 of its Zr–O bonds parted. The binding includes that, and no barrier to it was searched for."]}}}, "inhibitor_on_the_clean_surfaces": {"W(110)": {"cell": "1.13 nm², 64 atoms before the gas, 3×3 k-points and 510 eV", "whole_molecule": {"held_by": "2 bonds between its S and the face's W", "shortest_distances_Å": {"its S to the face's W": 2.42}, "bader_charge_of_the_bound_molecule_e": -0.22, "binding_energy_eV": {"r²SCAN+rVV10": -2.16, "rev-vdW-DF2": -1.87, "optB88-vdW": -1.83, "spread": "0.33 eV (15%)"}, "vibrations": "calculated", "desorption": {"log10_prefactor_per_second_at_250_C": 18.3, "log10_rate_constant_per_second": {"r²SCAN+rVV10": [-6.5, -1.8, 1.4], "rev-vdW-DF2": [-3.0, 1.1, 3.8], "optB88-vdW": [-2.5, 1.5, 4.2], "spread": [4.0, 3.3, 2.8]}}}, "fastest_reaction_by_r²SCAN+rVV10_at_250_C": {"equation": "BuSH → SBu* + H*, by S–H scission", "doubts": ["Some of these results are doubtful; see the notes after them."], "sort": "scission of its S–H bond", "bader_charge_of_the_gas's_atoms_at_its_end_e": -1.09, "reaction_energy_eV": {"r²SCAN+rVV10": -3.86, "rev-vdW-DF2": -3.41, "optB88-vdW": -3.32, "spread": "0.54 eV (14%)"}, "vibrations": "calculated", "notes_on_the_results": {"doubts": ["No barrier was found on the path to its product, so its rate is an upper limit."]}}, "other_reactions": [{"equation": "BuSH → C₄H₉* + S* + H*, in which further bonds part too", "doubts": ["Some of these results are doubtful; see the notes after them."], "r²SCAN+rVV10": {"reaction_energy_eV": -5.55}, "notes_on_the_results": {"doubts": ["Bonds other than its own changed too, and the energies include that.", "A path with a saddle 0.62 eV lower was passed over, for its poorer product or its other stages.", "Its reaction energy is that of a lower form of the product, to which no way was calculated."]}}]}, "ZrO₂": {"cell": "1.33 nm², 126 atoms before the gas, 1×1 k-points and 540 eV", "doubts": ["Some of these results are doubtful; see the notes after them."], "whole_molecule": {"held_by": "1 bond between its S and the face's Zr and 1 hydrogen bond between its H and the face's O", "shortest_distances_Å": {"its S to the face's Zr": 2.84, "its H to the face's O": 1.76}, "its_most_stretched_bond": "S–H, by 3%", "bader_charge_of_the_bound_molecule_e": 0.04, "binding_energy_eV": {"r²SCAN+rVV10": -1.14, "rev-vdW-DF2": -1.01, "optB88-vdW": -1.18, "HSE06-D3(BJ)": -1.36, "ωB97M-V": -1.11, "spread": "0.35 eV (31%)"}, "vibrations": "calculated", "desorption": {"log10_prefactor_per_second_at_250_C": 17.8, "log10_rate_constant_per_second": {"r²SCAN+rVV10": [5.2, 7.6, 9.2], "rev-vdW-DF2": [6.8, 8.9, 10.3], "optB88-vdW": [4.8, 7.3, 9.0], "HSE06-D3(BJ)": [2.6, 5.5, 7.5], "ωB97M-V": [5.6, 8.0, 9.6], "spread": [4.2, 3.4, 2.8]}}}, "fastest_reaction_by_r²SCAN+rVV10_at_250_C": {"equation": "OH* + BuSH → SBu* + H₂O", "sort": "condensation of its S–H with the face's O–H group", "reaction_energy_with_the_by_product_in_the_gas_eV": {"r²SCAN+rVV10": -0.15, "rev-vdW-DF2": -0.1, "optB88-vdW": -0.18, "HSE06-D3(BJ)": -0.51, "ωB97M-V": -0.18, "spread": "0.41 eV (273%)"}, "the_same_with_the_product_settled_to_a_lower_form_which_the_rates_do_not_use_eV": {"r²SCAN+rVV10": -0.37, "rev-vdW-DF2": -0.31, "optB88-vdW": -0.4, "HSE06-D3(BJ)": -0.7, "ωB97M-V": -0.41, "spread": "0.39 eV (105%)"}, "desorption_barrier_of_the_by_product_eV": {"r²SCAN+rVV10": 1.13, "rev-vdW-DF2": 1.0, "optB88-vdW": 1.06, "HSE06-D3(BJ)": 1.04, "ωB97M-V": 1.07, "spread": "0.13 eV (12%)"}, "vibrations": "calculated", "notes_on_the_results": {"doubts": ["No barrier was found on the path to its product."]}}, "other_reactions": [{"equation": "BuSH → SBu* + H*, by S–H scission", "doubts": ["Some of these results are doubtful; see the notes after them."], "r²SCAN+rVV10": {"reaction_energy_eV": -1.33}, "notes_on_the_results": {"doubts": ["At 250 °C its product mostly falls back.", "Its reaction energy is that of a lower form of the product, to which no way was calculated."]}}], "notes_on_the_results": {"doubts": ["The face has rearranged under the bound molecule, in that 1 of its Zr–O bonds parted. The binding includes that, and no barrier to it was searched for."]}}}, "inhibitor_layers": {"W(110)": {"form": "a layer of C₄H₉S from BuSH, held by S–W bonds (BuSH → C₄H₉S* + ½ H₂)", "molecules_in_the_cell": 9, "molecules_per_nm2": 6.1, "height_Å": 8.1, "bonds_to_the_face": {"S–W": {"for_each_molecule": 2.9, "mean_Å": 2.48}}, "share_of_the_face_hidden_from_above": 0.99, "widest_opening_from_above_Å": 0.4, "widest_opening_with_one_missing_Å": 3.0, "energy_of_adding_the_first_eV": {"r²SCAN+rVV10": -2.84, "rev-vdW-DF2": -2.58, "optB88-vdW": -2.56, "spread": "0.28 eV (10%)"}, "loss_by_heat": {"equation": "C₄H₉S* → C₄H₉* + S*", "doubts": ["Some of these results are doubtful; see the notes after them."], "vibrations": "calculated and estimated", "notes_on_the_results": {"doubts": ["By r²SCAN+rVV10 at 250 °C its product mostly falls back, so its rate of crossing is an upper limit on its decomposing by this path.", "In C₄H₉S* → C₄H₉* + S* nothing was followed to the gas. Its products were reached by no joined path, and may still lie far above their lowest places. So the molecule may decompose nearly as fast as it crosses that top.", "Its reaction energy is that of a lower form of the product, to which no way was calculated.", "The layer is crowded, in that its weakest molecule gains 0.6 eV less than a lone one in r²SCAN+rVV10. Any one molecule's loss can relieve that, so a fast loss may only thin the layer."]}}, "loss_by_H₂O": {"equation": "C₄H₉S* + H₂O → BuSH + OH*", "doubts": ["Some of these results are doubtful; see the notes after them."], "note": "In r²SCAN+rVV10 its top is crossed far faster than this, and the rate is set by the escape of what leaves.", "vibrations": "calculated", "notes_on_the_results": {"doubts": ["This is of H₂O's binding. The face has rearranged under the bound molecule, in that 1 of its W–S bonds parted. The binding includes that, and no barrier to it was searched for.", "The layer is crowded, in that its weakest molecule gains 0.6 eV less than a lone one in r²SCAN+rVV10. Any one molecule's loss can relieve that, so a fast loss may only thin the layer."]}}}, "ZrO₂": {"form": "a layer of C₄H₉S from BuSH, held by S–Zr bonds, in place of some of the face's OH (BuSH + OH* → C₄H₉S* + H₂O)", "height_Å": 4.5, "bonds_to_the_face": {"S–Zr": {"for_each_molecule": 1.8, "mean_Å": 2.69}}, "share_of_the_face_hidden_from_above": 0.85, "widest_opening_from_above_Å": 2.2, "widest_opening_with_one_missing_Å": 3.6, "face's_protons_left_in_the_cell": {"O–H": 2}, "energy_of_adding_the_first_eV": {"r²SCAN+rVV10": -0.37, "rev-vdW-DF2": -0.32, "optB88-vdW": -0.41, "HSE06-D3(BJ)": -0.7, "ωB97M-V": -0.4, "spread": "0.38 eV (103%)"}, "loss_by_heat": {"equation": "C₄H₉S* + H* → BuSH", "doubts": ["Some of these results are doubtful; see the notes after them."], "note": "In r²SCAN+rVV10 its top is crossed far faster than this, and the rate is set by the escape of what leaves.", "reaction_energy_with_the_by_product_adsorbed_eV": {"r²SCAN+rVV10": 0.92, "rev-vdW-DF2": 0.84, "optB88-vdW": 0.81, "HSE06-D3(BJ)": 1.05, "ωB97M-V": 1.01, "spread": "0.24 eV (26%)"}, "reaction_energy_with_the_by_product_in_the_gas_eV": {"r²SCAN+rVV10": 2.0, "rev-vdW-DF2": 1.76, "optB88-vdW": 1.96, "HSE06-D3(BJ)": 2.24, "ωB97M-V": 2.14, "spread": "0.48 eV (24%)"}, "vibrations": "calculated", "notes_on_the_results": {"doubts": ["The step C₄H₉S* + H* → BuSH uses up a cell's 2 remaining acidic H, so by itself it can take at most 2 of its 4 molecules, and only thins the layer.", "The layer is crowded, in that its weakest molecule gains 0.4 eV less than a lone one in r²SCAN+rVV10. Any one molecule's loss can relieve that, so a fast loss may only thin the layer."]}}, "loss_by_H₂O": {"equation": "C₄H₉S* + H₂O → BuSH + OH*", "doubts": ["Some of these results are doubtful; see the notes after them."], "note": "In r²SCAN+rVV10 its top is crossed far faster than this, and the rate is set by the escape of what leaves.", "vibrations": "calculated", "notes_on_the_results": {"doubts": ["The layer is crowded, in that its weakest molecule gains 0.4 eV less than a lone one in r²SCAN+rVV10. Any one molecule's loss can relieve that, so a fast loss may only thin the layer."]}}}}, "precursor_on_a_full_layer": {"W(110)": {"note": "These take the layer as given, though r²SCAN+rVV10 doesn't show it to stay at 150 or 250 or 350 °C.", "cell": "1.48 nm², with 210 atoms in the slab and its layer, 2×2 k-points and a cutoff of 510 eV", "whole_molecule": {"held_by": "no bond or hydrogen bond, going by distances", "shortest_distances_Å": {"its H to an inhibitor's H": 2.23}, "height_of_its_Hf_above_the_undisturbed_layer's_highest_heavy_atom_Å": 4.3, "bader_charge_of_the_bound_molecule_e": 0.01, "binding_energy_eV": {"r²SCAN+rVV10": -0.49, "rev-vdW-DF2": -0.42, "optB88-vdW": -0.67, "spread": "0.25 eV (51%)"}, "vibrations": "estimated", "desorption": {"log10_rate_constant_per_second": {"r²SCAN+rVV10": ["at once", "at once", "at once"], "rev-vdW-DF2": ["at once", "at once", "at once"], "optB88-vdW": [12.4, "at once", "at once"]}}}}, "ZrO₂": {"note": "These take the layer as given, though r²SCAN+rVV10 doesn't show it to stay at 250 or 350 °C.", "cell": "1.33 nm², with 174 atoms in the slab and its layer, 1×1 k-points and a cutoff of 540 eV", "not_searched": ["The clean face's reaction Hf(NMe₂)₄ → Hf(NMe₂)₃* + NMe₂* wasn't searched here."], "whole_molecule": {"held_by": "no bond or hydrogen bond, going by distances", "shortest_distances_Å": {"its H to the face's Zr": 3.02}, "height_of_its_Hf_above_the_undisturbed_layer's_highest_heavy_atom_Å": 0.3, "bader_charge_of_the_bound_molecule_e": 0.0, "binding_energy_eV": {"r²SCAN+rVV10": -1.01, "rev-vdW-DF2": -0.88, "optB88-vdW": -1.28, "HSE06-D3(BJ)": -1.11, "ωB97M-V": -1.17, "spread": "0.40 eV (40%)"}, "vibrations": "estimated", "desorption": {"log10_prefactor_per_second_at_250_C": 19.1, "log10_rate_constant_per_second": {"r²SCAN+rVV10": [8.4, 10.5, 11.9], "rev-vdW-DF2": [9.9, 11.7, 12.9], "optB88-vdW": [5.2, 7.8, 9.6], "HSE06-D3(BJ)": [7.2, 9.5, 11.0], "ωB97M-V": [6.4, 8.9, 10.5], "spread": [4.7, 3.9, 3.3]}}}, "other_reactions": [{"doubts": ["Some of these results are doubtful; see the notes after them."], "r²SCAN+rVV10": {"reaction_energy_with_the_by_product_in_the_gas_eV": -0.58}, "notes_on_the_results": {"doubts": ["Other bonds changed too, or an inhibitor was pushed up, and the energies include that."]}}]}}, "precursor_on_a_layer_with_one_molecule_missing": {"W(110)": {"note": "These take the layer as given, though r²SCAN+rVV10 doesn't show it to stay at 150 or 250 or 350 °C.", "cell": "1.48 nm², with 196 atoms in the slab and its layer, 2×2 k-points and a cutoff of 510 eV", "whole_molecule": {"held_by": "no bond or hydrogen bond, going by distances", "shortest_distances_Å": {"its N to an inhibitor's H": 2.6}, "height_of_its_Hf_above_the_undisturbed_layer's_highest_heavy_atom_Å": 3.1, "bader_charge_of_the_bound_molecule_e": 0.01, "binding_energy_eV": {"r²SCAN+rVV10": -0.66, "rev-vdW-DF2": -0.57, "optB88-vdW": -0.87, "spread": "0.30 eV (45%)"}, "vibrations": "estimated", "desorption": {"log10_rate_constant_per_second": {"r²SCAN+rVV10": [12.6, "at once", "at once"], "rev-vdW-DF2": ["at once", "at once", "at once"], "optB88-vdW": [10.1, 11.8, 13.0]}}}, "fastest_reaction_by_r²SCAN+rVV10_at_250_C": {"equation": "Hf(NMe₂)₄ → C₈H₂₃HfN₄* + H*, by C–H scission", "doubts": ["Its way in between the inhibitors wasn't followed all the way from the gas, and may have a higher point.", "Some of these results are doubtful; see the notes after them."], "sort": "scission of one of its C–H bonds", "lengths_at_its_top_Å": {"C–H, parting": 1.94}, "reaction_energy_eV": {"r²SCAN+rVV10": 0.34, "rev-vdW-DF2": 0.52, "optB88-vdW": 0.22, "spread": "0.30 eV (88%)"}, "vibrations": "estimated", "log10_prefactor_per_second_at_250_C": 8.5, "notes_on_the_results": {"doubts": ["Its saddle wasn't followed down to the reactants and the products.", "Its product has a HfC₈H₂₃N₄ with no bond to the face or the layer. Whether that would stay wasn't calculated.", "The search met a form of the layer that lies 0.20 eV below the one that it was given, and its energies count from that."]}}, "notes_on_the_results": {"doubts": ["The search met a form of the layer that lies 0.20 eV below the one that it was given, and its energies count from that."]}}, "ZrO₂": {"note": "These take the layer as given, though r²SCAN+rVV10 doesn't show it to stay at 250 or 350 °C.", "cell": "1.33 nm², with 162 atoms in the slab and its layer, 1×1 k-points and a cutoff of 540 eV", "not_searched": ["The clean face's reaction Hf(NMe₂)₄ → Hf(NMe₂)₃* + NMe₂* wasn't searched here."], "whole_molecule": {"held_by": "bonding of its Hf to an inhibitor's S and bonding of its N to the face's Zr", "shortest_distances_Å": {"its N to the face's Zr": 2.47, "its Hf to an inhibitor's S": 2.6}, "height_of_its_Hf_above_the_undisturbed_layer's_highest_heavy_atom_Å": -1.7, "bader_charge_of_the_bound_molecule_e": 0.02, "binding_energy_eV": {"r²SCAN+rVV10": -1.51, "rev-vdW-DF2": -1.08, "optB88-vdW": -1.53, "HSE06-D3(BJ)": -1.62, "ωB97M-V": -1.8, "spread": "0.72 eV (48%)"}, "vibrations": "estimated", "desorption": {"log10_prefactor_per_second_at_250_C": 24.0, "log10_rate_constant_per_second": {"r²SCAN+rVV10": [7.2, 10.4, 12.6], "rev-vdW-DF2": [12.3, "at once", "at once"], "optB88-vdW": [6.9, 10.2, 12.4], "HSE06-D3(BJ)": [5.9, 9.4, 11.7], "ωB97M-V": [3.7, 7.6, 10.3], "spread": [8.6, null, null]}}}, "fastest_reaction_by_r²SCAN+rVV10_at_250_C": {"equation": "[C₄H₉S]* + Hf(NMe₂)₄ → NMe₂* + [C₄H₉S]Hf(NMe₂)₃, where the inhibitor's group is in square brackets", "doubts": ["Some of these results are doubtful; see the notes after them."], "sort": "an attack at the S that anchors the inhibitor, with a ligand going to the face's Zr", "reaction_energy_with_the_by_product_in_the_gas_eV": {"r²SCAN+rVV10": 0.46, "rev-vdW-DF2": 0.44, "optB88-vdW": 0.47, "HSE06-D3(BJ)": 0.58, "ωB97M-V": 0.52, "spread": "0.14 eV (30%)"}, "vibrations": "estimated", "notes_on_the_results": {"doubts": ["Its energy rises all the way to its products, with no transition state.", "The surface without what leaves was built afresh from the undisturbed layer, which gave a lower form than the search's own. No path to that form was searched.", "In that form its ligand is on a like atom near the one that its path reached."]}}, "other_reactions": [{"equation": "O–H* + Hf(NMe₂)₄ → O–Hf(NMe₂)₃* + HNMe₂", "doubts": ["Some of these results are doubtful; see the notes after them."], "r²SCAN+rVV10": {"reaction_energy_with_the_by_product_in_the_gas_eV": -0.88}, "notes_on_the_results": {"doubts": ["Its saddle wasn't followed down to the reactants and the products.", "Its saddle is so flat that the precursor's and the reacting atoms' vibrations show no unstable mode, so it may be only a shoulder."]}}]}}, "comparison": {"about": "These are calculated steps on ideal slabs, and no forecast of whether or where a film grows, even where the methods agree. A rule that we built on such steps called 22 of 50 published cases of selective deposition rightly (44%), where always saying “no selectivity” gets 25. What follows comes from the same states as the rates above. The precursor's uptake is how often an empty site gains it for at least a second. Where the bound molecule stays that long, every collision is assumed to count, less any that a calculated saddle before that state turns back. Otherwise it's the collisions times the chance of its likeliest reaction that leaves its central atom there. It has a range where a product can fall back or carry that atom off, or where the whole molecule, if it ignored its neighbours, would fill most sites but leaves within a second, as the further step that uses that state up takes a second or no time. Where r²SCAN+rVV10 has a by-product leave within that second, its calculated exit is the further step, and gives no range. By our own criterion the inhibitor stays where a lone molecule takes the layer's form within 100 s at 100 Pa, and then can't return to the gas within a second. A form that loses an H to a metal, or an acidic one to a bare metallic nitride's N or a metal's adsorbed O (whose hop to the metal is assumed), stays instead unless it's over 0.2 eV uphill in free energy, with that H adsorbed or gone as H₂ at 0.1 Pa, and always where we lack the H's energy. The layer is then taken to be complete, unless heat removes one of its molecules, or takes one over the top of a scission on a metal (other than a β hydrogen's), within a second, which may only thin it, and the precursor then has no rate. Nor has it where a form that wouldn't last crosses such a top, or loses one of two fragments other than H, sooner than it returns to the gas. Otherwise, where no form stays the surface is taken to be clean, though a few molecules may still break there, and where only another form does, whose layer wasn't calculated, the precursor has no rate. A layer is full by our own cut-off on what a further molecule gains, and a missing molecule's site is as it was before the inhibitor came. Further bonds, cross-links and reactions of a molecule's leftover ligands are left out, and only a few sorts of loss were searched. A form that has given off a by-product is assumed not to return, though on a hydroxylated oxide it might, by taking a neighbouring OH's proton.", "the_inhibitor's_fate": {"W(110)": {"r²SCAN+rVV10": ["thins or decomposes", "thins or decomposes", "thins or decomposes"], "rev-vdW-DF2": ["thins or decomposes", "thins or decomposes", "thins or decomposes"], "optB88-vdW": ["thins or decomposes", "thins or decomposes", "thins or decomposes"]}, "ZrO₂": {"r²SCAN+rVV10": ["stays", "is thinned by heat", "is thinned by heat"], "rev-vdW-DF2": ["stays", "is thinned by heat", "is thinned by heat"], "optB88-vdW": ["stays", "is thinned by heat", "is thinned by heat"], "HSE06-D3(BJ)": ["stays", "stays", "is thinned by heat"], "ωB97M-V": ["stays", "stays", "is thinned by heat"]}}, "log10_of_the_precursor's_uptake_on_W(110)_over_that_on_ZrO₂": {"without the inhibitor": {"r²SCAN+rVV10": [0.0, 0.0, 0.0], "rev-vdW-DF2": [0.0, 0.0, 0.0], "optB88-vdW": [0.0, 0.0, 0.0], "spread": [0.0, 0.0, 0.0]}}, "at_250_C": {"without the inhibitor": "By r²SCAN+rVV10, on W(110) the precursor binds by 4.0 eV and stays, and is assumed to be taken up at every collision, which is an upper limit, as any barrier on its way in is left out. On ZrO₂ the precursor binds by 3.0 eV and stays, and is assumed to be taken up at every collision, which is an upper limit, as any barrier on its way in is left out. On ZrO₂ the face has to rearrange to reach its bound state. Its calculated uptake is within tenfold on the two by all 3 methods. It's over 1 s⁻¹ on both by all 3 methods."}}, "run_times": {"about": "Measured hours of all the calculations that this pair draws on, most of which other records share. A card is a GPU.", "programs": ["dft", "dft", "PET-MAD-S 1.6.0", "dft-python", "simple-dftd3 1.7"], "r²SCAN+rVV10": {"core_hours": 1990.01}, "rev-vdW-DF2": {"core_hours": 248.75}, "optB88-vdW": {"core_hours": 269.16}, "HSE06-D3(BJ)": {"core_hours": 21.64, "card_hours": 0.33}, "ωB97M-V": {"core_hours": 60.73, "card_hours": 0.75}, "searches, and other runs": {"core_hours": 960.15, "card_hours": 0.3}}}